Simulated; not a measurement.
{"formula": "CrVS3", "space_group": "P2_1/m", "property": "relaxed structure and formation energy", "method": {"name": "r²SCAN", "program": "dft", "known_error": "On compounds other than oxides and halides in our tests, it missed measured formation enthalpies by 0.06 eV per atom and volumes by 1.6% on average. Its competing phases and elements may have used any of our builds. Put on one zero, their energies agreed within 0.13 meV per atom in nine of ten, but about one magnetic run in fifty ended in another state."}, "notes": ["A learned potential took the relaxation's first steps, and DFT finished it. No distortion of lower symmetry was looked for, except any that an order of spins or orbitals brings, so the crystal may be unstable against one.", "The hull is built from a list of measured and predicted phases of these elements, in the same method. Most of those were relaxed by a learned potential and then loosely by DFT, which in a few left the potential's cell as it was.", "In our tests the cohesive energies of 22 transition metals missed by 0.4 eV per atom on average, and a compound carries its elements' errors in proportion.", "A label such as S1 counts that element's sites, in the structure's order.", "The formation energy is relative to antiferromagnetic bcc Cr, bcc V and orthorhombic S₈.", "Our list of phases has no other structure of this formula, so none was compared.", "Its gap is called direct or indirect in the zone of the magnetic cell, which is twice as large as the crystal's primitive cell and folds its bands.", "r²SCAN can choose the wrong magnetic order, or give one to a crystal that really has none."], "caution": "Some of these results are doubtful; see the notes after them.", "structure": {"cell": {"a": 6.064, "b": 3.474, "c": 8.559, "beta": 104.83}, "sites": [["Cr", "2e", 0.2362, 0.25, 0.4884], ["V", "2e", 0.3805, 0.25, 0.8586], ["S", "2e", 0.5352, 0.25, 0.3413], ["S", "2e", 0.7523, 0.25, 1.0028], ["S", "2e", 0.9859, 0.25, 0.6616]], "relaxed_in": "r²SCAN", "before_relaxation": {"source": "a calculated one from the Alexandria database", "space_group": "P2_1/m", "cell": {"a": 6.159, "b": 3.341, "c": 8.296, "beta": 105.1}, "sites": [["Cr", "2e", 0.2317, 0.25, 0.4882], ["V", "2e", 0.3798, 0.25, 0.8603], ["S", "2e", 0.5293, 0.25, 0.3378], ["S", "2e", 0.7514, 0.25, 0.9943], ["S", "2e", 0.9933, 0.25, 0.6697]]}}, "values": {"formation_energy_eV_per_atom": -1.129, "energy_above_hull_meV_per_atom": 11, "cohesive_energy_eV_per_atom": 4.53, "band_gap_eV": 0.43, "gap_is_direct": false, "least_direct_gap_eV": 0.45, "density_g_per_cm3": 3.79, "volume_Å3_per_atom": 17.43, "magnetic_order": "antiferromagnetic", "kind_of_order_is_decided_in_this_method": true, "net_moment_μB_per_formula_unit": 0.0, "dimensions_of_bonding": 3, "is_polar": false, "nearest_neighbours_Å": {"V–S": 2.28, "Cr–S": 2.37}, "neighbours": {"Cr": "6 S (2 at 2.37, 1 at 2.38 and 3 at 2.46 Å) and 1 V at 3.06 Å [CrS₆ octahedron, angles 86 to 97°]", "V": "6 S at 2.28 to 2.58 Å, 2 V at 3.03 Å and 1 Cr at 3.06 Å [VS₆ octahedron, uneven bonds, angles 83 to 98°]", "S1": "3 Cr at 2.46 Å and 2 V at 2.58 Å", "S2": "3 V (1 at 2.28 and 2 at 2.36 Å)", "S3": "3 Cr (2 at 2.37 and 1 at 2.38 Å) and 1 V at 2.55 Å"}, "shortest_distances_of_other_pairs_Å": {"Cr–Cr": 3.4}, "lowest_mixture_of_other_formulas": [{"formula": "Cr2S3", "space_group": "R-3", "share_of_atoms": 0.5, "formation_energy_eV_per_atom": -1.044, "structure_is_from": "the Materials Project"}, {"formula": "V5S8", "space_group": "C2/m", "share_of_atoms": 0.325, "formation_energy_eV_per_atom": -1.2, "structure_is_from": "the Materials Project"}, {"formula": "V3S4", "space_group": "C2/m", "share_of_atoms": 0.175, "formation_energy_eV_per_atom": -1.304, "structure_is_from": "the Materials Project"}], "energy_above_that_mixture_meV_per_atom": 11}, "notes_on_the_results": {"notes": ["Through its 6 S, Cr shares a face with 1 V, edges with 6 Cr, and corners with 6 V. Through its 6 S, V shares a face with 1 Cr, edges with 4 V, and corners with 6 Cr.", "The relaxed crystal is itself among the listed phases, one from Alexandria.", "Without a U, the gap in r²SCAN of a compound with moments on an open d shell can be several times too narrow."]}, "run_times": {"relaxation_and_ground_state": ["The learned potential PET-OMat, first guess at the structure, which DFT may not use (10 atoms): 8 s on 4 vCPUs (AMD EPYC).", "r²SCAN single point, 2 runs (10 atoms): 11 s (280 k-points, light settings) and 13 s (60 k-points, spin-polarised) on 4 vCPUs (AMD EPYC).", "r²SCAN single point, 49 runs (spin-polarised): from 8 s (10 atoms, 280 k-points, light settings) to 20 s (20 atoms, 150 k-points, light settings) on 16 vCPUs (AMD EPYC), summing to 9.6 min.", "r²SCAN relaxation, 9 runs (spin-polarised): from 12 s (20 atoms, 60 k-points, 6 steps) to 34 s (20 atoms, 60 k-points, 7 steps) on 16 vCPUs (AMD EPYC), summing to 3.0 min.", "r²SCAN single point with band energies, 2 runs (20 atoms, 120 k-points, spin-polarised): 15 s (bands at 22 k-points) and 31 s (bands at 118 k-points) on 16 vCPUs (AMD EPYC).", "Together these used 3.6 vCPU-hours."]}}